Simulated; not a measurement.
{"formula": "Ti2AlN", "space_group": "P6_3/mmc", "property": "sound speeds, the Debye temperature, and rough estimates of the thermal conductivity", "method": {"name": "Christoffel's equation for sound, starting from the crystal as relaxed in vdW-DF3-opt2", "program": "VASP 6.6.1", "run_in": "vdW-DF3-opt2", "by_quantity": ["Debye temperature, longitudinal speed of sound, transverse speed of sound: vdW-DF3-opt2, from the elastic constants"], "in_general": "The elastic constants, from strained cells in the ground state's own method, give the speeds and the Debye temperature. Cahill's model gives the conductivity of a glass, and Slack's formula a rough one for the crystal, with no scattering calculated and the anharmonicity guessed from Poisson's ratio. In our test on 51 measured crystals, with r²SCAN's elastic constants, Slack's was typically off by a factor of 2.6, either way. The ground state's own program gives the stresses. Our own scripts fit the elastic constants to them, and apply the published formulas."}, "values": {"longitudinal_sound_speed_of_a_polycrystal_in_km/s": 8.61, "shear_sound_speed_of_a_polycrystal_in_km/s": 5.27, "Debye_mean_of_the_sound_speeds_in_km/s": 5.82, "highest_sound_speed_in_any_direction_in_km/s": 8.73, "lowest_sound_speed_in_any_direction_in_km/s": 4.92, "acoustic_impedance_of_a_polycrystal_in_MRayl": 37.5, "Debye_temperature_from_the_elastic_constants_in_K": 736, "least_lattice_thermal_conductivity_at_300_K_by_Cahill's_model_in_W/(m_K)": 1.41, "lattice_thermal_conductivity_at_300_K_by_Slack's_formula_in_W/(m_K)": null}, "structure": {"cell": {"a": 2.977, "c": 13.562}, "sites": [["Ti", "4f", "1/3", "2/3", 0.5854], ["Al", "2c", "1/3", "2/3", 0.25], ["N", "2a", 0, 0, 0]], "relaxed_in": "vdW-DF3-opt2", "starting_structure": "a calculated one from the Materials Project"}, "notes_on_the_results": {"notes": ["Sound, from the elastic constants by VASP's vdW-DF3-opt2: in a polycrystal 8.61 km/s lengthwise and 5.27 in shear, from a bulk modulus of 161 GPa, a shear modulus of 121 GPa and a density of 4.36 g/cm³. Its acoustic impedance is 37.5 MRayl.", "The three waves' speeds in km/s are 8.56, 5.47 and 5.34 along a; 8.20, 5.47 and 5.47 along c. Over all directions they range from 4.92 to 8.73.", "Debye temperature: 736 K, from a mean speed of 5.82 km/s, which is over the single crystal's directions and weights the slowest waves most.", "Cahill's model gives 1.41 W/(m K) at 300 K for the conductivity that its lattice would have as a glass, which is roughly the least that it could have.", "In vdW-DF3-opt2 it is a metal, whose electrons carry and scatter heat, so Slack's estimate is left out."]}, "run_times": {"this_calculation": ["The learned potential PET-OMat, finite-difference Hessian to precondition DFT's relaxation, 4 runs (8 atoms): 10 to 12 s each on 4 vCPUs (AMD EPYC), summing to 43 s.", "VASP, vdW-DF3-opt2 relaxation in a fixed cell for the elastic constants, 4 runs (8 atoms, 2,645 k-points, 3 steps): 4.3 to 30 min each on 16 vCPUs (AMD EPYC), summing to 67 min.", "Together these used 18 vCPU-hours."]}}